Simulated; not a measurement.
{"formula": "BaSrY4O8", "space_group": "Pmc2_1", "property": "Raman spectrum", "method": {"name": "harmonic modes at Γ, from force constants, Born charges and Raman tensors by perturbation theory in r²SCAN, with Placzek's formula for a powder's areas at 532 nm and 300 K, off resonance", "program": "The DFT code, with our own scripts for the modes, their symmetries and their areas", "known_error": "In our tests on 40 insulators, half of 110 measured Raman lines were met within 1.4%, and nine in ten within 7%; the line of largest area was the one that is measured strongest in 8 of 10 crystals (whose spectra we took from memory), and no efficiency was set against a measured one."}, "notes": ["Strongest means of largest area. Widths aren't calculated, and a narrow line may stand taller.", "Only a few kinds of bond are examined in naming a mode's motion, so it may also stretch others.", "Stability away from Γ wasn't calculated.", "The remaining notes are on the crystal's structure and ground state.", "The gap in r²SCAN is typically 20 to 30% too narrow, by our tests."], "caution": "Some of these results are doubtful; see the notes after them.", "structure": {"cell": {"a": 3.432, "b": 12.039, "c": 10.248}, "sites": [["Ba", "2a", 0, 0.1, 0], ["Sr", "2b", 0.5, 0.3987, 0.4934], ["Y", "2a", 0, 0.1428, 0.6709], ["Y", "2a", 0, 0.3628, 0.17], ["Y", "2b", 0.5, 0.1438, 0.3256], ["Y", "2b", 0.5, 0.3658, 0.8209], ["O", "2a", 0, 0.0337, 0.2654], ["O", "2a", 0, 0.2732, 0.3703], ["O", "2a", 0, 0.3304, 0.67], ["O", "2a", 0, 0.4233, 0.9573], ["O", "2b", 0.5, 0.0893, 0.5372], ["O", "2b", 0.5, 0.1793, 0.8165], ["O", "2b", 0.5, 0.2345, 0.129], ["O", "2b", 0.5, 0.4663, 0.2315]], "relaxed_in": "r²SCAN", "starting_structure": "a calculated one from the Materials Project"}, "values": {"lines_allowed_by_symmetry": 81, "strongest_line_cm-1": 401, "strongest_line_percent_of_area": 9, "strongest_line_efficiency_1e-9_per_cm_per_sr": 19, "total_efficiency_1e-9_per_cm_per_sr": 200, "lines": [{"frequency_cm-1": 61, "symmetry": "A2", "area_percent_of_strongest": "<1", "kinetic_energy_and_motion": "Ba 56%, Y 26%"}, {"frequency_cm-1": 69, "symmetry": "B1", "area_percent_of_strongest": 1, "kinetic_energy_and_motion": "Ba 59%, Sr 34%"}, {"frequency_cm-1": 72, "symmetry": "A1", "area_percent_of_strongest": 50, "kinetic_energy_and_motion": "Y 47%, O 37%"}, {"frequency_cm-1": 75, "symmetry": "A2", "area_percent_of_strongest": 7, "kinetic_energy_and_motion": "Sr 48%, Ba 36%"}, {"frequency_cm-1": 79, "symmetry": "B2", "area_percent_of_strongest": 5, "kinetic_energy_and_motion": "Ba 38%, Y 37%, Sr 16%"}, {"frequency_cm-1": 81, "symmetry": "B1", "area_percent_of_strongest": 2, "kinetic_energy_and_motion": "Y 41%, Sr 41%"}, {"frequency_cm-1": 83, "symmetry": "A1", "area_percent_of_strongest": 37, "kinetic_energy_and_motion": "Y 46%, Sr 21%, Ba 20%"}, {"frequency_cm-1": 86, "symmetry": "A2", "area_percent_of_strongest": "<1", "kinetic_energy_and_motion": "Y 60%, Sr 28%"}, {"frequency_cm-1": 91, "symmetry": "A1", "area_percent_of_strongest": 12, "kinetic_energy_and_motion": "Ba 52%, Y 30%"}, {"frequency_cm-1": 96, "symmetry": "A2", "area_percent_of_strongest": "<1", "kinetic_energy_and_motion": "Y 74%"}, {"frequency_cm-1": 103, "symmetry": "B1", "area_percent_of_strongest": 38, "kinetic_energy_and_motion": "Y 88%"}, {"frequency_cm-1": 106, "symmetry": "B2", "area_percent_of_strongest": 2, "kinetic_energy_and_motion": "Y 39%, Sr 34%, Ba 22%"}, {"frequency_cm-1": 107, "symmetry": "A1", "area_percent_of_strongest": 15, "kinetic_energy_and_motion": "Sr 56%, Y 25%"}, {"frequency_cm-1": 113, "symmetry": "A2", "area_percent_of_strongest": 8, "kinetic_energy_and_motion": "Y 92%"}, {"frequency_cm-1": 113, "symmetry": "B1", "area_percent_of_strongest": 8, "kinetic_energy_and_motion": "Y 82%"}, {"frequency_cm-1": 120, "symmetry": "B2", "area_percent_of_strongest": "<1", "kinetic_energy_and_motion": "Ba 40%, Y 38%"}, {"frequency_cm-1": 124, "symmetry": "A1", "area_percent_of_strongest": 4, "kinetic_energy_and_motion": "Y 35%, Sr 32%, O 18%"}, {"frequency_cm-1": 126, "symmetry": "B2", "area_percent_of_strongest": 1, "kinetic_energy_and_motion": "Y 50%, Sr 28%, O 15%"}, {"frequency_cm-1": 129, "symmetry": "A2", "area_percent_of_strongest": 18, "kinetic_energy_and_motion": "Y 93%"}, {"frequency_cm-1": 136, "symmetry": "B1", "area_percent_of_strongest": 2, "kinetic_energy_and_motion": "Y 89%"}, {"frequency_cm-1": 139, "symmetry": "B2", "area_percent_of_strongest": 3, "kinetic_energy_and_motion": "O 46%, Y 40%"}, {"frequency_cm-1": 143, "symmetry": "A1", "area_percent_of_strongest": "<1", "kinetic_energy_and_motion": "Y 48%, Ba 24%, O 18%"}, {"frequency_cm-1": 149, "symmetry": "B2", "area_percent_of_strongest": "<1", "kinetic_energy_and_motion": "Y 38%, Ba 25%, O 23%"}, {"frequency_cm-1": 157, "symmetry": "A1", "area_percent_of_strongest": 4, "kinetic_energy_and_motion": "Y 43%, Ba 25%, O 23%"}, {"frequency_cm-1": 172, "symmetry": "B2", "area_percent_of_strongest": "<1", "kinetic_energy_and_motion": "Y 60%, Sr 18%, O 15%"}, {"frequency_cm-1": 187, "symmetry": "B2", "area_percent_of_strongest": 1, "kinetic_energy_and_motion": "Y 52%, Ba 27%"}, {"frequency_cm-1": 188, "symmetry": "A1", "area_percent_of_strongest": 15, "kinetic_energy_and_motion": "Y 48%, O 38%"}, {"frequency_cm-1": 190, "symmetry": "B2", "area_percent_of_strongest": 2, "kinetic_energy_and_motion": "O 47%, Y 42%"}, {"frequency_cm-1": 201, "symmetry": "A1", "area_percent_of_strongest": 15, "kinetic_energy_and_motion": "Y 63%, O 26%"}, {"frequency_cm-1": 208, "symmetry": "B2", "area_percent_of_strongest": 7, "kinetic_energy_and_motion": "Y 47%, O 27%, Sr 23%"}, {"frequency_cm-1": 213, "symmetry": "A1", "area_percent_of_strongest": 72, "kinetic_energy_and_motion": "O 57%, Y 38%"}, {"frequency_cm-1": 216, "symmetry": "A1", "area_percent_of_strongest": 14, "kinetic_energy_and_motion": "Y 83%"}, {"frequency_cm-1": 219, "symmetry": "B2", "area_percent_of_strongest": "<1", "kinetic_energy_and_motion": "Y 54%, O 41%"}, {"frequency_cm-1": 227, "symmetry": "B2", "area_percent_of_strongest": 7, "kinetic_energy_and_motion": "O 71%, Y 22%"}, {"frequency_cm-1": 243, "symmetry": "A1", "area_percent_of_strongest": 1, "kinetic_energy_and_motion": "O 58%, Y 30%"}, {"frequency_cm-1": 247, "symmetry": "B2", "area_percent_of_strongest": 25, "kinetic_energy_and_motion": "Y 81%, O 18%"}, {"frequency_cm-1": 262, "symmetry": "B1", "area_percent_of_strongest": 2, "kinetic_energy_and_motion": "O 81%, Y 18%; stretches Y–O"}, {"frequency_cm-1": 268, "symmetry": "A1", "area_percent_of_strongest": 25, "kinetic_energy_and_motion": "O 47%, Y 47%"}, {"frequency_cm-1": 269, "symmetry": "A2", "area_percent_of_strongest": 1, "kinetic_energy_and_motion": "O 88%; stretches Y–O"}, {"frequency_cm-1": 273, "symmetry": "A1", "area_percent_of_strongest": 5, "kinetic_energy_and_motion": "O 69%, Y 29%"}, {"frequency_cm-1": 276, "symmetry": "A2", "area_percent_of_strongest": "<1", "kinetic_energy_and_motion": "O 89%; stretches Y–O"}, {"frequency_cm-1": 279, "symmetry": "B1", "area_percent_of_strongest": 21, "kinetic_energy_and_motion": "O 94%; stretches Y–O"}, {"frequency_cm-1": 286, "symmetry": "B2", "area_percent_of_strongest": 4, "kinetic_energy_and_motion": "O 63%, Y 35%; stretches Y–O"}, {"frequency_cm-1": 290, "symmetry": "A1", "area_percent_of_strongest": 2, "kinetic_energy_and_motion": "O 73%, Y 26%; stretches Y–O"}, {"frequency_cm-1": 295, "symmetry": "B1", "area_percent_of_strongest": 81, "kinetic_energy_and_motion": "O 91%; stretches Y–O"}, {"frequency_cm-1": 296, "symmetry": "B2", "area_percent_of_strongest": 1, "kinetic_energy_and_motion": "O 71%, Y 28%; stretches Y–O"}, {"frequency_cm-1": 299, "symmetry": "A2", "area_percent_of_strongest": 17, "kinetic_energy_and_motion": "O 93%; stretches Y–O"}, {"frequency_cm-1": 315, "symmetry": "A1", "area_percent_of_strongest": 30, "kinetic_energy_and_motion": "O 49%, Y 46%"}, {"frequency_cm-1": 320, "symmetry": "A2", "area_percent_of_strongest": 16, "kinetic_energy_and_motion": "O 97%; stretches Y–O"}, {"frequency_cm-1": 322, "symmetry": "B2", "area_percent_of_strongest": 16, "kinetic_energy_and_motion": "O 91%; stretches Y–O"}, {"frequency_cm-1": 323, "symmetry": "B1", "area_percent_of_strongest": 13, "kinetic_energy_and_motion": "O 98%; stretches Y–O"}, {"frequency_cm-1": 324, "symmetry": "A1", "area_percent_of_strongest": 47, "kinetic_energy_and_motion": "O 89%; stretches Y–O"}, {"frequency_cm-1": 327, "symmetry": "A2", "area_percent_of_strongest": 8, "kinetic_energy_and_motion": "O 99%; stretches Y–O"}, {"frequency_cm-1": 330, "symmetry": "B1", "area_percent_of_strongest": "<1", "kinetic_energy_and_motion": "O 99%; stretches Y–O"}, {"frequency_cm-1": 339, "symmetry": "B2", "area_percent_of_strongest": 3, "kinetic_energy_and_motion": "O 93%; stretches Y–O"}, {"frequency_cm-1": 345, "symmetry": "A1", "area_percent_of_strongest": "<1", "kinetic_energy_and_motion": "O 86%; stretches Y–O"}, {"frequency_cm-1": 359, "symmetry": "A2", "area_percent_of_strongest": 38, "kinetic_energy_and_motion": "O 99%; stretches Y–O"}, {"frequency_cm-1": 361, "symmetry": "B1", "area_percent_of_strongest": 14, "kinetic_energy_and_motion": "O 99%; stretches Y–O"}, {"frequency_cm-1": 366, "symmetry": "B2", "area_percent_of_strongest": "<1", "kinetic_energy_and_motion": "O 87%; stretches Y–O"}, {"frequency_cm-1": 370, "symmetry": "B1", "area_percent_of_strongest": 6, "kinetic_energy_and_motion": "O 97%; stretches Y–O"}, {"frequency_cm-1": 371, "symmetry": "A1", "area_percent_of_strongest": 11, "kinetic_energy_and_motion": "O 94%; stretches Y–O"}, {"frequency_cm-1": 371, "symmetry": "A2", "area_percent_of_strongest": 17, "kinetic_energy_and_motion": "O 97%; stretches Y–O"}, {"frequency_cm-1": 382, "symmetry": "B2", "area_percent_of_strongest": 1, "kinetic_energy_and_motion": "O 94%; stretches Y–O"}, {"frequency_cm-1": 391, "symmetry": "B2", "area_percent_of_strongest": 3, "kinetic_energy_and_motion": "O 92%; stretches Y–O"}, {"frequency_cm-1": 401, "symmetry": "A1", "area_percent_of_strongest": 100, "kinetic_energy_and_motion": "O 95%; stretches Y–O"}, {"frequency_cm-1": 417, "symmetry": "A2", "area_percent_of_strongest": 45, "kinetic_energy_and_motion": "O 95%; stretches Y–O"}, {"frequency_cm-1": 418, "symmetry": "A1", "area_percent_of_strongest": 21, "kinetic_energy_and_motion": "O 97%; stretches Y–O"}, {"frequency_cm-1": 418, "symmetry": "B1", "area_percent_of_strongest": 11, "kinetic_energy_and_motion": "O 95%; stretches Y–O"}, {"frequency_cm-1": 425, "symmetry": "A1", "area_percent_of_strongest": 20, "kinetic_energy_and_motion": "O 99%; stretches Y–O"}, {"frequency_cm-1": 427, "symmetry": "B2", "area_percent_of_strongest": 22, "kinetic_energy_and_motion": "O 98%; stretches Y–O"}, {"frequency_cm-1": 469, "symmetry": "A1", "area_percent_of_strongest": 28, "kinetic_energy_and_motion": "O 91%; stretches Y–O"}, {"frequency_cm-1": 475, "symmetry": "B2", "area_percent_of_strongest": 3, "kinetic_energy_and_motion": "O 90%"}, {"frequency_cm-1": 477, "symmetry": "A1", "area_percent_of_strongest": 30, "kinetic_energy_and_motion": "O 97%; stretches Y–O"}, {"frequency_cm-1": 485, "symmetry": "B2", "area_percent_of_strongest": 5, "kinetic_energy_and_motion": "O 90%"}, {"frequency_cm-1": 536, "symmetry": "B2", "area_percent_of_strongest": "<1", "kinetic_energy_and_motion": "O 94%; stretches Y–O"}, {"frequency_cm-1": 547, "symmetry": "A1", "area_percent_of_strongest": 4, "kinetic_energy_and_motion": "O 88%; stretches Y–O"}, {"frequency_cm-1": 548, "symmetry": "B2", "area_percent_of_strongest": 4, "kinetic_energy_and_motion": "O 95%; stretches Y–O"}, {"frequency_cm-1": 563, "symmetry": "B2", "area_percent_of_strongest": "<1", "kinetic_energy_and_motion": "O 93%; stretches Y–O"}, {"frequency_cm-1": 566, "symmetry": "A1", "area_percent_of_strongest": "<1", "kinetic_energy_and_motion": "O 96%; stretches Y–O"}, {"frequency_cm-1": 602, "symmetry": "A1", "area_percent_of_strongest": 7, "kinetic_energy_and_motion": "O 97%; stretches Y–O"}, {"frequency_cm-1": 616, "symmetry": "B2", "area_percent_of_strongest": 1, "kinetic_energy_and_motion": "O 94%; stretches Y–O"}], "optical_modes_by_where_symmetry_allows_them": {"Raman": "14A2", "Raman and infrared": "27A1 + 13B1 + 27B2"}, "mean_electronic_permittivity": 3.93}, "ground_state": {"method": "r²SCAN", "program": "dft", "energy_above_hull_meV_per_atom": 4, "magnetic_order": "none"}, "notes_on_the_results": {"notes": ["The line at 295 cm⁻¹ is 81% as strong as the strongest, so a small error could make them change places.", "In the vibration at 401 cm⁻¹, with the largest move of an atom taken as 0.1 Å, the first-order changes of length include −0.06 to +0.09 Å for Y–O (2.21 to 2.36 Å long, and changing most at 2.32), −0.02 to +0.02 Å for Sr–O (2.61 to 2.93 Å long, and changing most at 2.81) and −0.04 to +0.02 Å for Ba–O (2.71 to 2.89 Å long, and changing most at 2.71).", "For the three strongest lines, the sites with at least 15% of the kinetic energy are: O7 (24%), O2 (21%), O1 (17%) and O5 (15%) in the A1 line at 401 cm⁻¹; O6 (30%), O4 (23%) and O5 (20%) in the B1 line at 295 cm⁻¹; O5 (24%), O4 (19%) and Y2 (15%) in the A1 line at 213 cm⁻¹. An element's sites are numbered in the structure's order.", "Polar modes are given at their transverse frequencies, with only the Raman area that is scattered within about 15 cm⁻¹ of those. Their longitudinal and oblique waves scatter at other frequencies, up to 632 cm⁻¹, and are left out of the lines, the total and the shares."]}, "run_times": {"this_property": ["r²SCAN DFPT Γ-point phonons, permittivity and Born charges with their ground state (28 atoms, 24 k-points, further k-points of its own for the field's response): 73 s on 16 vCPUs (AMD EPYC).", "r²SCAN DFPT Raman tensors and χ⁽²⁾ with their ground state (28 atoms, 20 k-points, 42-point k-mesh for the density and further k-points of its own for the field's response): 9.0 min on 16 vCPUs (Intel Xeon).", "Together these used 2.7 vCPU-hours."]}}